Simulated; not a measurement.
{"formula": "Cs4TlI5", "space_group": "I4", "property": "band gap", "method": {"name": "HSE06, without phonons or spin–orbit coupling, but for the values that name the coupling", "program": "dft", "known_error": "In our tests on ten halides of Tl or Pb, HSE06 without spin–orbit coupling missed the measured gap by 0.3 eV on average, either way."}, "notes": ["HSE06's band edges were sought on its k-mesh, at points where the ground state's bands lie at or near their edges, and where its own levels pointed to a narrower gap. So a place that symmetry doesn't fix is usually taken from those bands, and is only rough.", "The change that spin–orbit coupling makes to the gap is from HSE06 made self-consistent with it.", "In our tests on five halides of Tl or Pb, HSE06's gap with the coupling was 0.4 to 1.0 eV narrower than the measured one.", "Coordinates of k are in the reciprocal axes of the conventional cell."], "structure": {"cell": {"a": 11.886, "c": 7.568}, "sites": [["Cs", "8c", 0.0941, 0.3003, 0], ["Tl", "2a", 0, 0, 0.4955], ["I", "2a", 0, 0, 0.0388], ["I", "8c", 0.0958, 0.2834, 0.5001]], "relaxed_in": "r²SCAN+rVV10", "starting_structure": "a calculated one from the Alexandria database"}, "values": {"band_gap_eV": 4.29, "gap_type": "indirect, but nearly direct", "valence_top_at": "zone-boundary point k = (0.5, 0.5, 0.5)", "conduction_bottom_at": "near k = (0, 0, 0.5)", "least_direct_gap_eV": 4.3, "least_direct_gap_at": "zone-boundary point k = (0.5, 0, 0.5)", "band_gap_with_spin_orbit_eV": 3.84, "gap_type_with_spin_orbit": "direct, or nearly so", "least_direct_gap_with_spin_orbit_eV": 3.84}, "ground_state": {"method": "r²SCAN+rVV10", "program": "dft", "energy_above_hull_meV_per_atom": 49, "band_gap_eV": 3.86, "band_gap_with_spin_orbit_eV": 3.4, "magnetic_order": "none"}, "run_times": {"this_property": ["HSE06 single point with band energies, 2 runs (10 atoms, 3×3×3 k-mesh): 27 s (bands at 3 k-points) and 30 s (bands at 5 k-points) on 16 vCPUs (AMD EPYC).", "HSE06+SOC single point with band energies (10 atoms, 3×3×3 k-mesh, bands at 3 k-points): 3.7 min on 32 vCPUs (Intel Xeon).", "Together these used 2.2 vCPU-hours."]}}